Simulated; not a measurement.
{"material": "amorphous SiO₂/largely crystalline HfO₂ with an oxide layer of 50% Al and 50% Ra", "family": "dipole layers between amorphous silica and largely crystalline hafnia", "design": {"dopant": "Ra", "codopant": "Al", "share": 50}, "added_cations_1e14_per_cm2": {"Al": 3.63, "Ra": 3.63}, "method": "Learned potentials made this structure. NEP89 quenched the two films, and PET-MAD relaxed them, and then, with every mass set to 25 u, melted the middle of the stack at 5000 K, held it at 3200 K for 4.5 ps, cooled it to 1400 K in 9 ps and then to 100 K, and relaxed it. r²SCAN at 500 eV (PAW, Γ point, dipole correction) then relaxed it for up to 12 steps, towards 0.12 eV/Å. Atoms tagged 0 stayed where the potentials put them, and those tagged 2 moved as one body. The undoped stacks' and crystalline oxides' values were calculated beforehand in the DFT code, with the same PAW files. A threshold shift is the vacuum step of a blank, which is the same stack with a layer of HfO₂, less this stack's.", "check_against_measurements": "This method missed its check: for six elements, differences between mean shifts were 0.32 V off, where 0.25 was allowed and predicting no change gives 0.44. That supports a large change's direction, and not its size. The other quantities are unchecked. Measured with Al alone, in other stacks: +40 mV for each 10¹⁴/cm² (Suarez-Segovia et al., IEEE Electron Device Letters), and +0.12 V for 0.56 nm of its oxide (Zheng et al., IEEE Transactions on Electron Devices, 2022). No measured shift was compared for Ra.", "limits": "There is no silicon channel, gate metal or fixed charge, and the layer was put at the interface by hand. The potentials have no explicit long-range electrostatics. PET-MAD's energies favour large dipoles more than r²SCAN's do, so it probably exaggerates differences between layers. The slab's free faces can set its gap. The melt's height is fixed by an assumed volume for each oxide, which the added thickness mostly repeats.", "note": "This is one small glass. Its step scatters from glass to glass by 0.6 to 1.2 V, depending on the layer, so only the mean of many is a prediction. A state's shares are as the DFT code divides it among the atoms, and another division would give other shares.", "zero_of_the_shifts": "The blank only adds HfO₂ to HfO₂, which should shift nothing, yet its vacuum step lies 0.26 ± 0.05 V from that of the stack with no layer, for an unknown cause. So the zero of these shifts is unsure by about that much, and those from the blank were mostly more negative than the measured ones.", "threshold_shift_of_all_cells_V": {"mean": -0.494, "standard_error": 0.077, "cells": 127, "mean_from_the_stack_with_no_layer": -0.227}, "r2SCAN": {"vacuum_step_hafnia_less_silica_eV": -1.505, "slab_gap_eV": 3.685, "highest_filled_state_shares": {"Si": 0.01, "O": 0.95, "Hf": 0.0, "Al": 0.04, "Ra": 0.0}, "lowest_empty_state_shares": {"Si": 0.0, "O": 0.4, "Hf": 0.6, "Al": 0.0, "Ra": 0.0}, "threshold_shift_V": -0.328, "largest_force_left_eV_per_angstrom": 0.069, "dopants": {"Al": {"effective_coordination_number": 4.32, "oxygen_bond_angstrom": 1.798, "share_of_its_oxygens_on_Si": 0.62, "share_of_its_oxygens_on_Hf": 0.31}, "Ra": {"effective_coordination_number": 6.28, "oxygen_bond_angstrom": 2.811, "share_of_its_oxygens_on_Si": 0.39, "share_of_its_oxygens_on_Hf": 0.74}}, "Si_O_Si_bridges": 42, "oxygens_on_one_Si": 12, "O_O_bonds": 0}, "structure_from_the_learned_potentials": {"cell_angstrom": [10.5, 10.5, 29.0], "elements": "Si O O O O Si O Si O O O O O O O O Si O O O O Si Si O Si Si Si Si O O O O O O O O O Si O O O Si Si O O O Si O Si Si Si Si O O Si O O O O O O O Si Si O O Si Si O Si O O Hf O O O Hf O O Hf O Hf Hf Hf O O O Hf Hf Hf O O O O O O O O O O O Hf O Hf Hf O O O Hf Hf O Hf O Hf O O O O O Hf Hf O O O O O Hf O O O O Hf Hf O Hf O O O O O O O Hf Hf Al Al O O Ra O O O Al Al O Ra O Ra O O O Ra", "tags": "111110011001101000000000011101110111111111001001100110110110101100000001212111111121211212121212122122221121111111212222212221112212211122221222111111111111111111", "positions_angstrom": [[2.442, 9.88, 13.845], [6.898, 2.75, 13.417], [3.749, 1.153, 18.272], [4.314, 5.655, 9.936], [4.09, 0.351, 10.087], [8.188, 0.898, 6.698], [1.486, 5.811, 5.05], [4.187, 1.835, 10.706], [2.894, 7.772, 10.518], [5.612, 6.841, 7.046], [10.018, 4.666, 8.309], [10.43, 3.931, 11.001], [2.285, 1.04, 13.639], [2.063, 1.444, 7.669], [8.686, 9.084, 10.382], [3.98, 1.221, 5.721], [5.26, 0.381, 6.292], [0.76, 6.857, 7.365], [5.217, 0.581, 7.892], [10.128, 4.132, 5.802], [8.543, 2.496, 7.025], [6.962, 6.324, 7.844], [1.515, 7.2, 5.959], [6.756, 0.891, 5.886], [4.861, 9.972, 9.0], [2.878, 6.133, 10.51], [9.938, 2.396, 10.756], [6.634, 9.911, 15.335], [9.312, 0.175, 5.724], [4.821, 3.04, 9.8], [8.315, 2.467, 11.077], [6.547, 5.242, 9.016], [3.102, 7.544, 6.172], [2.844, 9.522, 12.278], [6.296, 4.347, 11.416], [2.665, 2.176, 11.137], [6.223, 9.385, 9.66], [1.7, 1.995, 12.417], [1.57, 10.169, 9.833], [10.414, 1.689, 9.346], [5.061, 1.601, 12.043], [5.582, 1.801, 13.539], [1.259, 4.335, 5.763], [4.125, 8.691, 8.307], [1.632, 5.666, 9.62], [7.865, 5.227, 6.979], [2.407, 1.551, 6.039], [9.274, 6.374, 10.968], [9.803, 5.188, 11.874], [0.943, 5.465, 8.186], [9.067, 4.085, 7.058], [7.754, 9.16, 9.084], [6.163, 0.415, 14.155], [0.387, 9.993, 7.588], [1.911, 9.027, 10.964], [5.847, 10.28, 16.768], [1.448, 0.438, 5.343], [0.619, 8.39, 11.629], [8.567, 4.522, 12.741], [7.754, 7.709, 8.277], [0.226, 1.555, 11.939], [8.077, 10.421, 8.044], [7.511, 3.491, 12.104], [5.486, 4.542, 10.001], [0.643, 8.482, 5.406], [5.111, 9.277, 5.967], [0.287, 9.986, 5.965], [4.492, 8.036, 6.85], [2.027, 2.975, 5.305], [0.948, 0.635, 8.59], [1.867, 4.512, 7.266], [2.947, 5.498, 11.982], [8.381, 9.924, 22.412], [9.185, 8.538, 17.921], [4.5, 9.917, 23.898], [6.06, 5.755, 19.779], [9.675, 1.346, 19.757], [2.791, 3.365, 20.146], [1.877, 4.943, 17.885], [2.201, 6.284, 16.229], [0.354, 6.934, 15.698], [2.495, 8.24, 19.496], [0.546, 1.162, 23.509], [4.509, 8.463, 16.752], [7.266, 1.175, 22.129], [2.231, 6.931, 14.081], [6.139, 8.396, 15.093], [5.798, 1.17, 23.523], [6.109, 7.748, 19.785], [3.138, 6.408, 22.418], [6.236, 9.954, 19.568], [1.691, 9.91, 23.936], [3.155, 6.19, 20.267], [4.5, 6.411, 23.9], [5.602, 2.697, 19.853], [1.693, 6.407, 23.937], [0.773, 2.028, 18.857], [6.946, 6.423, 23.95], [1.696, 2.908, 23.936], [6.662, 7.935, 17.896], [4.55, 4.667, 21.935], [0.549, 8.16, 23.514], [4.547, 1.165, 21.937], [0.548, 4.66, 23.512], [2.517, 2.698, 18.008], [8.589, 1.091, 18.113], [4.504, 2.919, 23.892], [2.068, 2.135, 16.18], [8.101, 4.766, 19.499], [9.832, 8.242, 19.78], [1.792, 3.345, 13.293], [4.817, 0.807, 19.876], [4.229, 6.729, 16.02], [1.284, 5.0, 19.788], [9.793, 1.174, 21.925], [8.498, 2.879, 20.298], [9.798, 8.168, 21.93], [4.551, 8.159, 21.94], [9.751, 9.923, 23.883], [5.797, 4.67, 23.525], [8.384, 6.423, 22.418], [7.599, 4.64, 17.664], [7.269, 8.171, 22.132], [6.946, 2.921, 23.945], [6.943, 9.921, 23.942], [0.857, 9.503, 19.395], [4.573, 4.421, 19.734], [8.308, 6.76, 20.238], [2.02, 1.16, 22.121], [9.752, 6.418, 23.891], [9.983, 4.822, 19.092], [8.382, 2.924, 22.414], [3.136, 9.911, 22.419], [2.439, 8.147, 17.39], [7.643, 9.838, 17.979], [3.352, 9.908, 20.379], [9.795, 4.672, 21.929], [2.024, 8.158, 22.128], [7.268, 4.676, 22.134], [2.02, 4.659, 22.123], [0.868, 6.959, 19.836], [9.754, 2.92, 23.885], [5.799, 8.167, 23.527], [3.136, 2.911, 22.414], [0.455, 7.569, 13.929], [1.998, 5.217, 13.432], [2.649, 4.642, 15.07], [4.499, 2.499, 14.506], [6.243, 2.704, 16.804], [0.998, 9.314, 14.246], [8.143, 10.0, 15.888], [8.734, 9.947, 20.238], [9.396, 8.019, 11.589], [2.77, 2.878, 14.789], [9.248, 7.849, 13.364], [8.296, 6.638, 15.928], [4.415, 8.053, 18.814], [0.559, 10.24, 16.669], [4.231, 3.902, 17.855], [3.564, 9.478, 14.943], [0.335, 5.685, 13.031], [4.746, 7.452, 13.089]]}, "structure_after_r2SCAN": {"cell_angstrom": [10.5, 10.5, 29.0], "elements": "Si O O O O Si O Si O O O O O O O O Si O O O O Si Si O Si Si Si Si O O O O O O O O O Si O O O Si Si O O O Si O Si Si Si Si O O Si O O O O O O O Si Si O O Si Si O Si O O Hf O O O Hf O O Hf O Hf Hf Hf O O O Hf Hf Hf O O O O O O O O O O O Hf O Hf Hf O O O Hf Hf O Hf O Hf O O O O O Hf Hf O O O O O Hf O O O O Hf Hf O Hf O O O O O O O Hf Hf Al Al O O Ra O O O Al Al O Ra O Ra O O O Ra", "tags": "111110011001101000000000011101110111111111001001100110110110101100000001212111111121211212121212122122221121111111212222212221112212211122221222111111111111111111", "positions_angstrom": [[2.346, 10.157, 13.742], [6.813, 2.955, 13.361], [3.612, 1.872, 18.081], [4.272, 5.738, 9.798], [4.101, 0.408, 10.063], [8.188, 0.898, 6.698], [1.486, 5.811, 5.05], [4.08, 1.95, 10.559], [2.897, 7.876, 10.482], [5.612, 6.841, 7.046], [10.018, 4.666, 8.309], [10.353, 4.007, 10.874], [2.255, 1.3, 13.517], [2.063, 1.444, 7.669], [8.699, 9.188, 10.322], [3.98, 1.221, 5.721], [5.26, 0.381, 6.292], [0.76, 6.857, 7.365], [5.217, 0.581, 7.892], [10.128, 4.132, 5.802], [8.543, 2.496, 7.025], [6.962, 6.324, 7.844], [1.515, 7.2, 5.959], [6.756, 0.891, 5.886], [4.861, 9.972, 9.0], [2.887, 6.239, 10.46], [9.866, 2.465, 10.681], [6.453, 10.326, 15.179], [9.312, 0.175, 5.724], [4.717, 3.116, 9.601], [8.239, 2.542, 11.001], [6.537, 5.252, 8.988], [3.102, 7.544, 6.172], [2.805, 9.687, 12.226], [6.176, 4.38, 11.32], [2.539, 2.284, 10.942], [6.218, 9.381, 9.648], [1.643, 2.217, 12.291], [1.572, 10.213, 9.814], [10.382, 1.698, 9.305], [4.91, 1.925, 11.925], [5.422, 2.102, 13.418], [1.259, 4.335, 5.763], [4.125, 8.691, 8.307], [1.617, 5.734, 9.614], [7.865, 5.227, 6.979], [2.407, 1.551, 6.039], [9.238, 6.486, 10.803], [9.747, 5.293, 11.721], [0.943, 5.465, 8.186], [9.067, 4.085, 7.058], [7.743, 9.171, 9.059], [5.916, 0.647, 13.907], [0.387, 9.993, 7.588], [1.906, 9.099, 10.957], [5.657, 10.801, 16.568], [1.448, 0.438, 5.343], [0.613, 8.446, 11.608], [8.484, 4.671, 12.567], [7.754, 7.709, 8.277], [0.162, 1.702, 11.903], [8.077, 10.421, 8.044], [7.436, 3.6, 12.003], [5.401, 4.588, 9.903], [0.643, 8.482, 5.406], [5.111, 9.277, 5.967], [0.287, 9.986, 5.965], [4.492, 8.036, 6.85], [2.027, 2.975, 5.305], [0.948, 0.635, 8.59], [1.867, 4.512, 7.266], [3.006, 5.663, 11.944], [8.135, 10.643, 22.213], [8.996, 9.174, 17.743], [4.254, 10.636, 23.699], [5.805, 6.454, 19.649], [9.408, 2.045, 19.534], [2.583, 4.027, 19.996], [1.583, 5.479, 17.729], [2.061, 6.711, 16.071], [0.248, 7.345, 15.533], [2.278, 8.891, 19.285], [0.3, 1.882, 23.31], [4.36, 8.924, 16.611], [7.02, 1.894, 21.93], [2.106, 7.229, 13.897], [6.006, 8.787, 15.045], [5.552, 1.889, 23.324], [5.903, 8.442, 19.674], [2.892, 7.127, 22.219], [6.032, 10.665, 19.396], [1.445, 10.629, 23.737], [2.914, 6.86, 20.056], [4.254, 7.131, 23.701], [5.398, 3.413, 19.668], [1.447, 7.126, 23.738], [0.527, 2.795, 18.754], [6.7, 7.143, 23.751], [1.45, 3.628, 23.737], [6.491, 8.551, 17.811], [4.304, 5.387, 21.736], [0.303, 8.88, 23.314], [4.301, 1.884, 21.738], [0.302, 5.379, 23.313], [2.274, 3.337, 17.819], [8.357, 1.745, 17.884], [4.258, 3.639, 23.692], [1.847, 2.579, 16.049], [7.804, 5.458, 19.334], [9.633, 8.919, 19.588], [1.762, 3.594, 13.119], [4.606, 1.503, 19.697], [4.073, 7.168, 15.904], [0.995, 5.651, 19.618], [9.547, 1.894, 21.726], [8.271, 3.579, 20.108], [9.552, 8.888, 21.73], [4.305, 8.879, 21.741], [9.505, 10.643, 23.684], [5.551, 5.389, 23.326], [8.138, 7.143, 22.219], [7.297, 5.258, 17.537], [7.023, 8.891, 21.933], [6.7, 3.64, 23.746], [6.697, 10.64, 23.743], [0.657, 10.157, 19.152], [4.327, 5.104, 19.508], [8.052, 7.484, 20.074], [1.774, 1.879, 21.922], [9.506, 7.137, 23.692], [9.691, 5.606, 18.928], [8.136, 3.644, 22.215], [2.89, 10.63, 22.22], [2.257, 8.611, 17.231], [7.443, 10.457, 17.793], [3.122, 10.615, 20.183], [9.549, 5.391, 21.73], [1.778, 8.878, 21.929], [7.022, 5.396, 21.935], [1.774, 5.379, 21.924], [0.646, 7.619, 19.708], [9.508, 3.639, 23.686], [5.553, 8.886, 23.328], [2.89, 3.631, 22.215], [0.374, 7.902, 13.776], [1.914, 5.493, 13.308], [2.494, 4.981, 14.953], [4.383, 2.841, 14.4], [6.01, 3.245, 16.695], [0.873, 9.643, 14.072], [7.962, 10.512, 15.691], [8.525, 10.632, 20.039], [9.381, 8.1, 11.487], [2.654, 3.216, 14.663], [9.164, 8.037, 13.229], [8.184, 7.195, 15.846], [4.221, 8.751, 18.689], [0.313, 10.761, 16.406], [3.95, 4.578, 17.655], [3.419, 9.821, 14.887], [0.268, 5.828, 12.846], [4.637, 7.7, 13.094]]}, "run_times": ["melt and quench of 2 cells with the learned potential PET-MAD, 64 runs (162 atoms): 1,942 to 4,843 s each on 4 vCPUs (AMD EPYC, Intel Xeon).", "r²SCAN relaxation, 128 runs (162 atoms): 213 to 3,487 s each on 16 vCPUs (AMD EPYC, Intel Xeon).", "HSE06 single point, 4 runs (162 atoms): 489 to 642 s each on 16 vCPUs (AMD EPYC)."]}